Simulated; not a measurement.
{"formula": "Y3Pt", "space_group": "Pnma", "property": "plasma frequency and Fermi velocity", "method": {"name": "r²SCAN", "program": "The DFT code and BoltzTraP2 26.3.1", "known_error": "In our tests on 28 metals, its plasma frequencies missed the measured ones by 13% in the median and were mostly too high, most of all in the magnets Fe and FeSn, at 1.7 and 2.6 times the measured."}, "notes": ["BoltzTraP2 interpolated the bands from 576 irreducible k-points. The sums over the Fermi surface are at 300 K, without spin–orbit coupling. The plasma frequency is Drude's, unscreened. All electrons are taken to have one mean free path λ, which isn't calculated. Correlations that make electrons heavier are left out.", "These are the figures of the magnetic order that is given, and can change much with that order."], "caution": "The crystal's structure or ground state is in some doubt; see the notes after the results.", "structure": {"cell": {"a": 7.088, "b": 9.77, "c": 6.479}, "sites": [["Y", "4c", 0.03, 0.25, 0.1381], ["Y", "8d", 0.1729, 0.064, 0.6799], ["Pt", "4c", 0.3825, 0.25, 0.9466]], "relaxed_in": "r²SCAN", "starting_structure": "a calculated one from the Materials Project"}, "values": {"plasma_frequency_eV": 1.76, "rms_fermi_velocity_1e5_m_per_s": 1.85, "resistivity_times_mean_free_path_1e-16_ohm_m2": 32.3, "lowest_plasma_frequency_eV": 1.69, "highest_plasma_frequency_eV": 1.84, "resistivity_times_mean_free_path_along_best_axis_1e-16_ohm_m2": 28.2, "resistivity_times_mean_free_path_along_worst_axis_1e-16_ohm_m2": 36.1, "spin_polarisation_of_current_percent": -2}, "ground_state": {"method": "r²SCAN", "program": "dft", "energy_above_hull_meV_per_atom": 0, "magnetic_order": "ferromagnetic"}, "notes_on_the_results": {"notes": ["The plasma frequency is 1.84 eV along a, 1.74 along c and 1.69 along b, with a root mean square of 1.76.", "The resistivity times λ is 28.2 × 10⁻¹⁶ Ω m² along a, 33.7 along c and 36.1 along b, with a harmonic mean of 32.3.", "The mean plasma frequency is 1.23 eV for the majority spin and 1.25 eV for the minority spin, which add in squares. In these sums the two spins have 0.56 and 0.40 states per eV and atom, with root-mean-square velocities of 1.70 and 2.05 × 10⁵ m/s. With one relaxation time, the current's spin polarisation is 2%, in favour of the minority spin.", "The remaining notes are on the crystal's structure and ground state.", "DFT often gives a metal weak moments that the real one lacks, so this one's may not be real."]}, "run_times": {"this_property": ["r²SCAN single point with band energies, 8 runs (16 atoms, 200 k-points, spin-polarised): from 29 s (bands at 42 k-points) to 90 s (bands at 320 k-points) on 16 vCPUs, summing to 8.7 min.", "BoltzTraP2, band interpolation and Boltzmann transport, 4 runs (16 atoms, 23 bands): from 3 s (42 irreducible k-points) to 5 s (576 irreducible k-points) on 4 vCPUs (AMD EPYC), summing to 14 s.", "Together these used 2.3 vCPU-hours."]}}